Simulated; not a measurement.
{"material": "amorphous Al₇₆Y₂₄ oxide", "family": "amorphous high-κ oxides", "design": {"base": "Al", "second": "Y", "second_percent": 24, "third": null, "third_percent": 0, "fourth": null, "fourth_percent": 0, "nitrogen": 0}, "nominal_atomic_percent": {"Al": 30.4, "O": 60.0, "Y": 9.6}, "method": "One cell of this glass, which learned potentials quenched from the melt and DFT then relaxed. One cell's values scatter about the glass's. Springs kept the hot anions from pairing. So fast a quench leaves more disorder than a real glass has, and the composition may really crystallise or unmix. VASP then calculated the cells in r²SCAN+rVV10 at one k-point, without spin. A cell counts as relaxed if no force is over 0.15 eV/Å. A learned potential proposes how the ions follow a strain or a field, and directions in which it slides are pinned. That can leave one cell's modulus a fifth too high. The moduli are Voigt's averages, an upper bound. Neighbours are counted within 1.32 times the cation's usual distance to its three nearest anions, and their means are over the cations. The mean bond length averages each kind of bond's median. The formation energy is from the elements' crystals and molecules, whose runs had their own cutoff and k-meshes, with no correction. The electrons' responses are plain r²SCAN's. The spectrum is of independent electrons on a finer mesh, with the empty bands raised by HSE06's shift. Tauc's line is fitted where α is 30,000 to 200,000 per cm, and no gap is given where it ends well below the cells' lowest transitions. The index is at 633 nm, from ε∞ in a finite field, with that spectrum's dispersion.", "check_against_measurements": {"summary": "Against measurements on dense films and bulk glasses of oxides and oxynitrides, this method's mean error, and its root-mean-square error in a change, were: density 1% low and 5% (45 cases); Young's modulus 18% low and 21% (29 cases); index 1% high and 3% (34 cases); dielectric constant κ 3% low and 37% (76 cases); Tauc gap 13% low and 23% (31 cases, and 1 with no value). Over amorphous materials of all sorts, they were 1% high and 2% for 50 bond lengths, and 1% high and 13% for 53 coordination numbers. No formation energy or thermal conductivity was compared.", "properties": {"density": {"bar": "met", "least_change_taken_as_resolved": "12%"}, "Young's modulus": {"bar": "missed, with an error in a change of 21% (23% among films), against a bar of 11% and 64% for predicting no change", "least_change_taken_as_resolved": "26%"}, "refractive index": {"bar": "missed, with an error in a change of 4.1% among films, against a bar of 3.5% and 19% for predicting no change", "least_change_taken_as_resolved": "7%"}, "dielectric constant κ": {"bar": "missed, with an error in a change of 37% (45% among films), against a bar of 15% and 90% for predicting no change", "least_change_taken_as_resolved": "57%"}, "Tauc gap": {"bar": "missed, with an error in a change of 23%, against a bar of 9% and 39% for predicting no change", "least_change_taken_as_resolved": "26%"}, "mean bond length": {"bar": "missed, with an error in a change of 2.7% among films, against a bar of 2% and 22% for predicting no change", "least_change_taken_as_resolved": "4%"}, "mean coordination number": {"bar": "missed, with an error in a change of 13% (15% among films), against a bar of 10% and 69% for predicting no change", "least_change_taken_as_resolved": "17%"}}}, "atoms_in_the_cell": {"Al": 30, "O": 60, "Y": 10}, "density_g_per_cm3": 3.796, "youngs_modulus_gpa": 124.903, "mean_coordination": 4.95, "mean_bond_length_angstrom": 1.959, "formation_energy_ev_per_atom": -3.39, "static_dielectric_constant": 11.643, "refractive_index": 1.766, "tauc_gap_ev": 5.922, "bulk_modulus_gpa": 107.5, "shear_modulus_gpa": 47.806, "electronic_dielectric_constant": 3.062, "hse06_gap_between_levels_at_gamma_ev": 5.158, "failures": [], "structure_from_the_learned_potential": {"cubic_cell_side_angstrom": 10.521, "positions_angstrom": {"Al": [[3.037, 1.566, 2.716], [0.225, 4.452, 9.086], [9.03, 2.233, 4.028], [5.098, 3.11, 8.181], [7.538, 7.361, 0.196], [1.662, 0.058, 5.378], [1.159, 2.445, 4.487], [10.204, 0.931, 9.43], [5.861, 7.838, 6.641], [7.816, 2.528, 8.523], [0.445, 6.517, 7.405], [8.895, 2.159, 1.142], [8.356, 6.603, 7.768], [1.489, 10.472, 0.493], [6.395, 10.254, 8.338], [10.034, 2.305, 6.743], [10.147, 8.144, 9.898], [6.193, 2.987, 2.826], [1.147, 3.192, 0.994], [2.067, 2.207, 8.62], [3.164, 4.847, 10.347], [6.835, 1.974, 6.037], [4.103, 0.653, 6.816], [7.289, 10.087, 1.143], [4.736, 6.418, 9.086], [8.987, 7.162, 4.647], [4.349, 7.27, 4.0], [5.823, 5.829, 1.55], [5.896, 3.31, 0.06], [1.268, 7.641, 4.66]], "O": [[4.62, 10.221, 8.303], [2.564, 0.96, 4.227], [5.912, 6.989, 10.222], [10.1, 3.184, 5.118], [3.216, 6.605, 9.963], [8.34, 8.782, 4.382], [5.664, 3.391, 6.491], [0.256, 1.623, 0.673], [4.829, 4.606, 0.638], [9.545, 0.722, 7.765], [5.406, 0.793, 5.634], [4.677, 6.926, 2.312], [4.52, 2.476, 2.858], [9.25, 3.249, 2.499], [8.405, 0.633, 1.976], [6.856, 6.383, 6.904], [7.585, 5.885, 1.185], [5.845, 4.7, 3.003], [2.675, 7.612, 3.679], [0.104, 7.091, 0.68], [1.631, 6.73, 6.101], [5.781, 10.25, 2.064], [3.5, 2.233, 7.544], [2.871, 9.964, 6.472], [10.412, 1.078, 3.769], [6.711, 10.119, 10.025], [4.476, 7.419, 7.651], [8.211, 5.77, 4.077], [9.59, 5.436, 8.15], [5.421, 8.268, 4.976], [7.011, 9.096, 7.17], [1.523, 5.291, 8.207], [0.578, 9.227, 5.101], [2.253, 3.329, 10.033], [8.087, 8.556, 1.344], [8.345, 2.971, 6.924], [8.511, 7.594, 9.254], [2.82, 9.206, 10.416], [9.411, 7.273, 6.424], [10.377, 4.255, 0.281], [10.255, 9.848, 10.288], [6.647, 1.378, 7.823], [0.595, 7.994, 8.401], [1.573, 0.634, 9.182], [4.272, 4.727, 8.577], [6.955, 2.698, 1.282], [8.708, 1.933, 9.889], [2.338, 3.79, 4.964], [2.255, 5.097, 1.408], [10.456, 7.083, 3.644], [7.173, 2.764, 4.278], [4.406, 5.77, 4.963], [8.104, 0.805, 5.263], [6.696, 3.756, 9.087], [2.863, 0.936, 1.154], [1.274, 9.429, 1.941], [1.779, 2.879, 2.658], [1.007, 1.464, 6.166], [4.861, 2.159, 9.795], [0.385, 2.87, 8.271]], "Y": [[3.46, 4.479, 3.171], [6.464, 10.068, 4.167], [9.529, 5.487, 2.072], [9.916, 9.678, 2.793], [6.568, 4.896, 5.158], [4.542, 0.127, 0.124], [3.051, 4.973, 6.568], [2.262, 7.506, 1.344], [2.71, 8.732, 8.315], [9.157, 9.688, 6.356]]}}, "structure_relaxed_by_dft": {"cubic_cell_side_angstrom": 10.516, "positions_angstrom": {"Al": [[3.037, 1.565, 2.713], [0.215, 4.448, 9.082], [9.028, 2.232, 4.026], [5.095, 3.115, 8.176], [7.529, 7.357, 0.195], [1.672, 0.046, 5.378], [1.158, 2.429, 4.484], [10.201, 0.934, 9.428], [5.859, 7.84, 6.634], [7.815, 2.536, 8.523], [0.446, 6.512, 7.404], [8.886, 2.159, 1.144], [8.347, 6.6, 7.764], [1.486, 10.471, 0.49], [6.394, 10.255, 8.335], [10.026, 2.296, 6.739], [10.136, 8.143, 9.892], [6.19, 2.984, 2.827], [1.149, 3.194, 0.994], [2.068, 2.208, 8.617], [3.156, 4.848, 10.338], [6.839, 1.975, 6.039], [4.104, 0.653, 6.812], [7.28, 10.077, 1.143], [4.731, 6.418, 9.074], [8.986, 7.153, 4.647], [4.354, 7.27, 3.998], [5.817, 5.826, 1.546], [5.892, 3.313, 0.061], [1.275, 7.638, 4.659]], "O": [[4.619, 10.222, 8.302], [2.554, 0.963, 4.224], [5.903, 6.982, 10.217], [10.099, 3.176, 5.12], [3.213, 6.608, 9.954], [8.342, 8.774, 4.386], [5.665, 3.389, 6.487], [0.259, 1.62, 0.668], [4.818, 4.603, 0.641], [9.533, 0.721, 7.768], [5.414, 0.789, 5.639], [4.68, 6.924, 2.31], [4.521, 2.469, 2.859], [9.25, 3.248, 2.499], [8.389, 0.633, 1.982], [6.851, 6.382, 6.891], [7.578, 5.876, 1.176], [5.839, 4.696, 3.001], [2.682, 7.619, 3.68], [0.097, 7.089, 0.678], [1.63, 6.726, 6.102], [5.773, 10.25, 2.063], [3.499, 2.23, 7.539], [2.882, 9.949, 6.465], [10.41, 1.085, 3.752], [6.714, 10.11, 10.02], [4.474, 7.421, 7.64], [8.211, 5.763, 4.068], [9.581, 5.437, 8.149], [5.431, 8.266, 4.967], [7.01, 9.099, 7.163], [1.52, 5.285, 8.21], [0.581, 9.22, 5.096], [2.252, 3.325, 10.03], [8.08, 8.549, 1.349], [8.34, 2.973, 6.92], [8.503, 7.595, 9.249], [2.812, 9.205, 10.414], [9.408, 7.263, 6.422], [10.362, 4.242, 0.276], [10.253, 9.844, 10.285], [6.646, 1.386, 7.828], [0.589, 7.991, 8.399], [1.573, 0.633, 9.175], [4.262, 4.726, 8.575], [6.956, 2.705, 1.282], [8.705, 1.935, 9.888], [2.333, 3.781, 4.963], [2.24, 5.092, 1.406], [10.458, 7.081, 3.646], [7.172, 2.754, 4.275], [4.402, 5.768, 4.958], [8.121, 0.81, 5.27], [6.691, 3.761, 9.084], [2.854, 0.946, 1.148], [1.281, 9.434, 1.949], [1.779, 2.877, 2.657], [0.995, 1.441, 6.162], [4.859, 2.164, 9.787], [0.385, 2.863, 8.267]], "Y": [[3.45, 4.48, 3.168], [6.478, 10.067, 4.166], [9.528, 5.484, 2.072], [9.914, 9.676, 2.794], [6.568, 4.894, 5.15], [4.535, 0.135, 0.125], [3.052, 4.968, 6.56], [2.258, 7.503, 1.347], [2.709, 8.723, 8.316], [9.165, 9.678, 6.357]]}}, "run_times": ["melt and quench on the learned potential PET-MAD-S 1.6 (with VASP's single points, to correct its pressure), 4 runs (100 atoms): 3,113 to 6,438 s each on 4 vCPUs (AMD EPYC, Intel Xeon).", "r²SCAN+rVV10 relaxation in VASP, 6 runs (100 atoms): 232 to 473 s each on 16 vCPUs (AMD EPYC, Intel Xeon).", "r²SCAN response to a field in VASP, 4 runs (100 atoms): 697 to 1,912 s each on 16 vCPUs (AMD EPYC, Intel Xeon).", "r²SCAN+rVV10 force constants in VASP, 4 runs (100 atoms): 442 to 600 s each on 16 vCPUs (AMD EPYC, Intel Xeon).", "r²SCAN+rVV10 elastic constants in VASP, 6 runs (100 atoms): 632 to 1,257 s each on 16 vCPUs (AMD EPYC, Intel Xeon).", "HSE06 levels in VASP, 4 runs (100 atoms): 106 to 392 s each on 16 vCPUs (AMD EPYC, Intel Xeon).", "r²SCAN optical spectrum in VASP, 4 runs (100 atoms): 426 to 762 s each on 16 vCPUs (AMD EPYC).", "melt and quench on the learned potential PET-MAD-S 1.6, 2 runs (100 atoms): 3,110 to 4,288 s each on 4 vCPUs (AMD EPYC, Intel Xeon)."]}